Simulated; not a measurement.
{"formula": "Fe3O3(PO4)", "space_group": "R3m", "property": "refractive index and optical absorption", "method": {"name": "r²SCAN+U by independent particles, moved to HSE06's gap, without excitons, local fields, phonons or spin–orbit coupling", "program": "dft", "known_error": "We have no test on magnets, and in our tests on 54 other crystals with direct gaps over 1.2 eV, it missed the refractive index measured below the gap by 3% on average."}, "notes": ["In a magnet one shift for all transitions is crude, and those within an ion's own shell, which colour many such crystals, are missing.", "The onsets share the error of HSE06's gap. In our tests on 44 magnetic insulators of 3d metals, HSE06 missed the measured gap, mostly an edge of absorption, by 0.7 eV on average, and was usually too wide.", "The remaining notes are on the crystal's structure and ground state.", "In our tests on oxides, the gap in r²SCAN with a U missed measured ones by 0.5 eV on average, and was about as often too wide as too narrow.", "r²SCAN+U can choose the wrong magnetic order, or give one to a crystal that really has none."], "values": {"refractive_index_at_long_wavelengths": 1.96, "electronic_permittivity": 3.86, "refractive_index_at_589_nm": 2.03, "refractive_index_at_589_nm_by_polarisation": {"across c": 2.02, "along c": 2.06}, "birefringence_at_long_wavelengths": 0.034, "birefringence_at_589_nm": 0.039, "abbe_number": 18, "onset_of_direct_absorption_at_1_per_μm_eV": 3.95, "onset_above_band_gap_eV": 0.11, "onset_of_direct_absorption_at_10_per_μm_eV": 4.27, "direct_absorption_at_589_nm_per_μm": 0, "efficiency_of_an_ideal_solar_cell_0.5_μm_thick_by_direct_absorption_percent": 0.1}, "structure": {"cell": {"a": 8.03, "c": 6.871}, "sites": [["Fe", "9b", 0.1298, 0.8702, 0], ["P", "3a", 0, 0, 0.5922], ["O", "3a", 0, 0, 0.8223], ["O", "9b", 0.2066, 0.7934, 0.7745], ["O", "9b", 0.2283, 0.7717, 0.1966]], "relaxed_in": "r²SCAN+U (U = 2.5 eV on Fe)", "starting_structure": "a measured one from the Crystallography Open Database"}, "ground_state": {"method": "r²SCAN+U", "program": "dft", "energy_above_hull_meV_per_atom": 6, "magnetic_order": "antiferromagnetic"}, "notes_on_the_results": {"notes": ["Every transition is moved up by 1.08 eV, which makes the least direct gap 3.84 eV, as in HSE06. That is also its band gap.", "The transition across r²SCAN+U's least direct gap is forbidden or nearly so: its Kane energy 2|p|²/m is under 0.01 eV. No transition at that point up to 3.0 eV higher has a mean Kane energy of 1 eV.", "The polarisations' onsets lie close together: their spread, from where one reaches 1 per μm to where all do, is 0.03 eV.", "Up to 11 eV, the mean ε₂, smoothed, has peaks of 5.1 at 4.7 eV, 4.5 at 5.3 eV and 3.0 at 7.2 eV."]}, "run_times": {"this_property": ["HSE06 single point (22 atoms, 32 k-points, spin-polarised): 73 s on 16 vCPUs (AMD EPYC).", "r²SCAN+U single point with independent-particle optics, 2 runs (22 atoms, 175 k-points, spin-polarised): 23 s (1 k-point for the optics, 63 empty bands) and 12 min (89 empty bands) on 16 vCPUs (AMD EPYC).", "Together these used 3.7 vCPU-hours."]}}